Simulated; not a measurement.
{"formula": "ScCo3GeC", "space_group": "P6/mmm", "property": "relaxed structure and formation energy", "method": {"name": "r²SCAN", "program": "dft", "known_error": "On alloys and other crystals with few anions or none in our tests, it missed measured formation enthalpies by 0.05 eV per atom and volumes by 1.5% on average. Its competing phases and elements may have used any of our builds. Put on one zero, their energies agreed within 0.13 meV per atom in nine of ten, but about one magnetic run in fifty ended in another state."}, "notes": ["A learned potential took the relaxation's first steps, and DFT finished it. No distortion of lower symmetry was looked for, except any that an order of spins or orbitals brings, so the crystal may be unstable against one.", "The hull is built from a list of measured and predicted phases of these elements, in the same method. Most of those were relaxed by a learned potential and then loosely by DFT, which in a few left the potential's cell as it was.", "In our tests the cohesive energies of 22 transition metals missed by 0.4 eV per atom on average, and a compound carries its elements' errors in proportion.", "The states at the Fermi level are averaged over about 0.1 eV.", "A label such as Sc1 counts that element's sites, in the structure's order.", "Our list of phases has no other structure of this formula, so none was compared.", "r²SCAN puts the magnetic metals Cr, Fe and Co too low in energy beside many of their compounds, so one that has been made can seem unstable, most of all where that element is among its competing phases. In our tests, the formation energies of CoSb, Co₂P, Zr₂Co, HfCo₂, FeGe, FeSi and Cr₃Si lay about 0.1 to 0.2 eV per atom above measured ones, but those of Pt's alloys with Cr or Fe (CrPt₃, FePt, FePt₃ and Fe₃Pt) lay about as far below."], "values": {"formation_energy_eV_per_atom": -0.292, "energy_above_hull_meV_per_atom": 51, "cohesive_energy_eV_per_atom": 5.24, "band_gap_eV": 0.0, "states_at_fermi_level_per_eV_per_atom": 0.25, "unenhanced_sommerfeld_coefficient_mJ_per_K2_per_mol_of_atoms": 0.58, "density_g_per_cm3": 7.39, "volume_Å3_per_atom": 11.48, "magnetic_order": "none", "dimensions_of_bonding": 3, "is_polar": false, "nearest_neighbours_Å": {"Co–C": 1.92, "Co–Ge": 2.4, "Sc–Co": 2.8, "Sc–Ge": 2.88}, "neighbours": {"Sc1": "6 Ge at 2.88 Å, 12 Co at 3.15 Å and 2 Sc at 3.19 Å", "Sc2": "12 Co at 2.80 Å, 6 C at 2.88 Å and 2 Sc at 3.19 Å", "Co": "2 C at 1.92 Å (97° apart), 2 Ge at 2.40 Å, 5 Co (4 at 2.50 and 1 at 2.55 Å) and 4 Sc (2 at 2.80 and 2 at 3.15 Å)", "Ge": "6 Co at 2.40 Å, 3 Sc at 2.88 Å and 3 Ge at 2.88 Å", "C": "6 Co at 1.92 Å and 3 Sc at 2.88 Å"}, "lowest_mixture_of_other_formulas": [{"formula": "ScCoGe", "space_group": "Pnma", "share_of_atoms": 0.5, "formation_energy_eV_per_atom": -0.686, "structure_is_from": "the Materials Project"}, {"formula": "Co", "share_of_atoms": 0.333}, {"formula": "C", "share_of_atoms": 0.167}], "energy_above_that_mixture_meV_per_atom": 51}, "structure": {"cell": {"a": 4.995, "c": 6.374}, "sites": [["Sc", "1a", 0, 0, 0], ["Sc", "1b", 0, 0, 0.5], ["Co", "6i", 0.5, 0, 0.3001], ["Ge", "2c", "1/3", "2/3", 0], ["C", "2d", "1/3", "2/3", 0.5]], "relaxed_in": "r²SCAN", "before_relaxation": {"source": "a calculated one, made by putting other elements into a structure from the Materials Project or the Crystallography Open Database and relaxing it with the learned potential PET-OMat", "space_group": "P6/mmm", "cell": {"a": 5.035, "c": 6.43}, "sites": [["Sc", "1a", 0, 0, 0], ["Sc", "1b", 0, 0, 0.5], ["Co", "6i", 0.5, 0, 0.3016], ["Ge", "2c", "1/3", "2/3", 0], ["C", "2d", "1/3", "2/3", 0.5]]}}, "notes_on_the_results": {"notes": ["Through its 6 C, Sc2 shares edges with 6 Sc. That count leaves out Co and Ge.", "The formation energy is relative to hcp Sc (ferromagnetic in r²SCAN, unlike the real metal; the moments lower that metal by about 40 meV per Sc atom), ferromagnetic fcc Co (lower in r²SCAN than its usual form), diamond Ge and graphite.", "No lower state came from starting with parallel or opposed spins.", "Its electrons could fill whole bands, but these overlap the next by at least 0.82 eV."]}, "run_times": {"relaxation_and_ground_state": ["The learned potential PET-OMat, first guess at the structure, which DFT may not use (12 atoms): 7 s on 4 vCPUs (AMD EPYC).", "r²SCAN single point, 6 runs (12 atoms): from 9 s (384 k-points, light settings) to 50 s (384 k-points, spin-polarised, light settings) on 4 vCPUs (AMD EPYC), summing to 2.3 min.", "r²SCAN single point, 4 runs (spin-polarised, light settings): from 12 s to 20 s (both of those: 12 atoms, 384 k-points) on 16 vCPUs (AMD EPYC), summing to 59 s.", "r²SCAN relaxation (12 atoms, 384 k-points, 6 steps): 10 s on 16 vCPUs (AMD EPYC).", "r²SCAN single point with band energies (12 atoms, 384 k-points, bands at 150 k-points): 8 s on 16 vCPUs (AMD EPYC).", "Together these used 30 vCPU-minutes."]}}